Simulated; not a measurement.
{"fragment": "C2H5", "formula": "C2H5", "covered_by": "(EtCp)*, 3 in the cell, or 1.9 a nm²", "abbreviations": {"EtCp": "ethylcyclopentadienyl, C7H9"}, "face": "Ir(111)", "about": "Part of a network of reactions for the thermal atomic layer deposition of Ir on itself. The slab was cut from the crystal at rev-vdW-DF2's lattice (a = 3.859 Å), and is 11.1 Å thick, with its lowest 67% of atoms held. In rev-vdW-DF2's tests of this slab with Cl, CO and an adatom, a finer k-mesh than the energies' moved an energy of adsorption by up to 0.02 eV (1.0%), a wider cell (where the site was the same) by 0.05 eV (2.3%), and more held layers by 0.06 eV (2.9%), where the percentages are of those energies' mean size.", "method": "Plane-wave PAW DFT in our DFT code. rev-vdW-DF2 made the structures and vibrations, from starts that learned potentials proposed, and r²SCAN+rVV10, optB88-vdW and RPBE are single points on those structures. optB88-vdW is close kin to rev-vdW-DF2, so their agreement shows little. RPBE has no dispersion, so it binds large fragments too weakly, to the slab and to each other. A star marks what is adsorbed. Energies are electronic, with no zero-point energy unless they say so. PET-MAD ran with D3 dispersion. The slab is Ir150, with its lowest 100 atoms held, in a cell of 1.61 nm² by 30 Å, with a dipole correction. Its k-mesh is 2×2 shifted for structures and 3×3 shifted for energies, which are extrapolated from a Gaussian smearing of 0.2 eV. Each energy had a search for lower electronic states. rev-vdW-DF2's also tested for a magnet, and the other methods have spin only where it found one. In a bond or a structure the slab's atoms are marked (s) and the layer's (l), and z is from the slab's highest atom under the layer alone. Atoms count as bonded within 1.22 times the sum of their covalent radii plus 0.1 Å, and hollows of different stacking aren't told apart. Wavenumbers are with the slab held still, so by the reduced mass the stretch of a bond to one of its atoms is too low, by up to about half where that atom is much the lighter. The layer is held still too, so the stretch of a heavy atom's bond to one of its light atoms can be several times too low. The layer's copies are spectators, and whatever the equation names is added to them. Every structure has that same count, which stay whole on the slab but are arranged anew, and its energy is taken against the layer alone, as its own search arranged it, which needn't be the lowest way. What is added can squeeze the spectators into the rest of a small cell, which can cost more than on a wide face at this coverage. Only a metal atom that is added, bare or in a complex, may bond to spectators, and not if one of its ligands is their like. Any other bond to one counts as another species, and so as another step. Whether such a layer would form, or last at a process's temperature, isn't tested here.", "the_layer_alone_in_rev-vdW-DF2": {"copies_by_their_bonds": {"C to 1 Ir (×5)": 3}}, "known_errors": ["Against 9 binding energies of H, O and small molecules on Ru, Rh and Ir, derived from measurements, the mean absolute error was 0.33 eV (29% of the mean size) in rev-vdW-DF2, 0.49 (43%) in r²SCAN+rVV10, 0.33 (29%) in optB88-vdW and 0.29 (25%) in RPBE. In rev-vdW-DF2, all of them were too strong. RPBE's error is mostly that of NH₃ and two alkanes, which it binds too weakly or not at all. In rev-vdW-DF2, 7 differences between them of over 0.2 eV (0.61 on average) were 25% off, and 100% had the right sign. So rev-vdW-DF2 missed our pass mark (0.2 eV and 25%, with differences under 50% off and 85% right in sign). Trends between faces are barely tested. No measured case had a halogen, a precursor or a large ligand, or was on Mo or a compound.", "That check is of clean faces. Among spectators only two values were checked, water's binding among O on Ru and CO's barrier to burning among O on Rh (with 0.44 of a layer, against the measured 0.5), and the mean absolute error was 0.18 eV (20% of the mean size) in rev-vdW-DF2, 0.33 (37%) in r²SCAN+rVV10, 0.18 (21%) in optB88-vdW and 0.27 (30%) in RPBE. These are too few for a pass.", "A lower arrangement may exist. A fragment that is no step's reactant has seldom had such a start.", "Of 161 random states and tops on covered faces, a search twice as long from another seed found one lower by over 0.1 eV for 29 (18%), by 1.12 eV at most, and only a higher one for 25. It found one for 1 of the 2 that had none.", "In 14 random cases with no spin in the narrower cells, VASP's r²SCAN+rVV10 gave the saddles' heights over their two ends within 0.008 eV of this program's on average (1.0% of their mean size), and 0.04 eV at worst."], "search": "The learned potential PET-MAD relaxed 73 starts, and then 48 changes to the lowest. Some were set aside, as a spectator broke up (8 starts); it bonded to a spectator (3 starts); it broke up (2 starts). Another learned potential relaxed the lowest again. DFT relaxed 4 of the proposed structures.", "reaction": "2 CH4(g) → C2H5* + 1.5 H2(g)", "its_energy_eV": {"covered": {"rev-vdW-DF2": 0.8, "r²SCAN+rVV10": 0.85, "optB88-vdW": 0.71, "RPBE": 1.53, "range": "0.82 eV, 84% of their mean size (0.14 eV without RPBE)", "signs": "agree"}, "clean": {"rev-vdW-DF2": 0.78, "r²SCAN+rVV10": 0.78, "optB88-vdW": 0.75, "RPBE": 1.58}}, "rise_from_the_clean_face_eV": {"rev-vdW-DF2": 0.03, "r²SCAN+rVV10": 0.07, "optB88-vdW": -0.04, "RPBE": -0.05, "range": "0.12 eV, of values near zero (0.11 eV without RPBE)", "signs": "differ"}, "in_rev-vdW-DF2": {"bonded": "C to 1 Ir", "bonded_on_the_clean_face": "C to 1 Ir", "bonds_to_the_slab_Å": {"C1–Ir(s)": [2.13]}, "own_bonds_Å": {"C1–H2": 1.1, "C1–H3": 1.1, "C1–C4": 1.52, "C4–H5": 1.1, "C4–H6": 1.11, "C4–H7": 1.1}, "bader_charge_e": -0.15, "bader_charges_e": {"C1": -0.1, "H2": -0.01, "H3": -0.01, "C4": 0.02, "H5": -0.01, "H6": -0.02, "H7": -0.02}, "work_function_eV": {"the_layer_alone": 3.85, "with_it": 3.9}, "wavenumbers_cm-1": "79 95 116 242 275 461 653 896 929 994 1134 1198 1332 1390 1409 1411 2873 2910 2930 2932 2962", "to_the_nearest_spectators_Å": ["H5–H(l) 2.60", "H7–H(l) 2.71", "H5–H(l) 2.76"], "structure_Å": "C1 0.00 0.00 2.07; H2 -0.10 -1.06 2.36; H3 -0.93 0.51 2.35; C4 1.19 0.63 2.77; H5 1.31 1.70 2.50; H6 1.07 0.57 3.87; H7 2.14 0.12 2.51; Ir(s) 0.05 0.01 -0.06; H(l) -0.53 3.53 2.34; H(l) 4.31 -1.48 2.62; H(l) 3.44 3.43 2.35"}, "notes": ["Some of the clean face's values are from a cell of another width."], "run_times": ["a search for a fragment's layers with the learned potential PET-MAD (262 atoms): 4,219 s on 16 vCPUs (AMD EPYC).", "anneals by molecular dynamics, and relaxations with a learned potential, and not DFT (198 atoms): 129 s on one shared H100.", "relaxations with a learned potential, and not DFT, 2 runs (198 to 205 atoms): 2 s each on one shared H100.", "rev-vdW-DF2 relaxation of a slab in our DFT code, 8 runs (198 to 205 atoms): 288 to 1,136 s each on 16 vCPUs (AMD EPYC, Intel Xeon).", "a run of our DFT code that needed more memory, 2 runs (198 atoms): 354 to 375 s each on 16 vCPUs (AMD EPYC).", "rev-vdW-DF2 single point on a slab in our DFT code, with a search for lower electronic states, 3 runs (198 to 205 atoms): 729 to 1,034 s each on 32 vCPUs (AMD EPYC).", "a search for a fragment's poses with the learned potential PET-MAD (157 atoms): 378 s on 16 vCPUs (AMD EPYC).", "a search for a fragment's poses among spectators with the learned potential PET-MAD (205 atoms): 895 s on 16 vCPUs (AMD EPYC).", "r²SCAN+rVV10 single point on a slab in our DFT code, with a search for lower electronic states (198 atoms): 1,107 s on 16 vCPUs (AMD EPYC).", "optB88-vdW single point on a slab in our DFT code, with a search for lower electronic states (198 atoms): 340 s on 16 vCPUs (AMD EPYC).", "RPBE single point on a slab in our DFT code, with a search for lower electronic states (198 atoms): 311 s on 16 vCPUs (AMD EPYC).", "rev-vdW-DF2 single point on a slab in our DFT code, with a search for lower electronic states (198 atoms): 130 s on 16 vCPUs (AMD EPYC).", "rev-vdW-DF2 force constants of an adsorbate by finite differences in our DFT code, 2 runs (205 atoms): 1,356 to 1,673 s each on 16 vCPUs (AMD EPYC, Intel Xeon).", "r²SCAN+rVV10 single point on a slab in our DFT code, with a search for lower electronic states (205 atoms): 368 s on 32 vCPUs (AMD EPYC).", "optB88-vdW single point on a slab in our DFT code, with a search for lower electronic states (205 atoms): 124 s on 32 vCPUs (AMD EPYC).", "RPBE single point on a slab in our DFT code, with a search for lower electronic states (205 atoms): 121 s on 32 vCPUs (AMD EPYC)."]}